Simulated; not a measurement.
{"subject": "A step of wet etching: the Si–Si bond of SiHF–Si on an edge of a ten-atom cage cut from silicon and capped with H, as on a (100) face, attacked in water by ClO⁻, as an oxidant, with 3 further water molecules", "context": "The cluster is a free molecule that stands for one site of silicon, with no lattice to hold it. The etchant is met in alkaline hypochlorite. Clusters and etchants are crossed systematically, so this needn't be a workable etch, and one step's rate isn't a film's etch rate.", "cluster_smiles": "F[SiH:1]1[SiH]2[SiH2][SiH]3[SiH2][SiH]([SiH2]2)[SiH2][SiH:2]1[SiH2]3", "etchant_smiles": "[O-:3][Cl:4]", "numbered_atoms": "1 is the centre, 2 leaves it, and 3 or an atom like it attacks, and parts from 4. Protons on N, O, S and halogens are free to move, so the names are of the starting forms.", "total_charge": -1, "method": {"search": "A learned potential (OrbMol-v2), with a correction for the solvent that we fitted to DFT, searched at random for the complexes, intermediates and saddles, with protons passing directly or by way of the other molecules. It kept only paths on which the named etchant breaks the named bond, though a water may bind the centre too, and which leave the cluster's other bonds whole. So an attack by another of the molecules, on another bond or on a capping group may be faster. Most of that search ran on a quicker network that we taught to copy the potential, which then refined the lowest. All structures are closed shells, so no path by way of radicals, or of the solid's own electrons and holes, was searched.", "structures_and_vibrations": "B3LYP-D4 in PySCF, in a C-PCM continuum of water with SMD's radii (but at least 2 Å for metals), then converged the lowest candidates, followed each saddle downhill to both its ends by relaxations in short steps, and gave the vibrations, by differences of its forces. Its basis is def2-SVP on H to F, and def2-TZVP on heavier atoms without the main groups' f functions, with diffuse functions on N, chalcogens and halogens. Every structure, vibration and energy here is from DFT or beyond. ", "energies": "Final energies are single points by PySCF, in the def2-TZVPD basis with density fitting, in SMD's continuum of water at 25 °C, with SMD18's radii for Br and I and at least 2 Å for each metal. Elements past Kr have def2's scalar-relativistic core potentials, and there is no other relativity, no spin–orbit coupling and no counterpoise correction. The second continuum is C-PCM, with 1.2 times the van der Waals radii (1.32 Å for H, and at least 2.4 Å for metals) and no surface tensions. The values in a vacuum are on the same structures. There most ions with two or more negative charges don't bind their last electrons, which only the basis holds in. CCSD(T) is a composite estimate of its basis limit in a vacuum, with ωB97M-V's solvation energy added: Hartree–Fock in quadruple zeta, MP2's correlation extrapolated from triple and quadruple zeta (both by PySCF), and Psi4's DLPNO-CCSD(T) less its local MP2 in triple zeta, with its normal cut-offs, but for a tight one on pairs and looser ones on triples. The bases are jun-cc-pV(n+d)Z for H, B to F and Al to Cl, cc-pwCVnZ for the d block, and aug-cc-pwCVnZ less its highest diffuse shell for the heavier p block, with core potentials from Cu on. The d block's outer cores and the heavier p block's d shells are correlated, and other cores are frozen. On 14 small reactions of ours, the local approximation was 0.014 eV (0.6% of their mean size) from canonical CCSD(T) on average, and at most 0.04 eV (3%), and bound every complex a little too weakly.", "charges_and_bond_orders": "Charges, Wiberg's bond orders (both in intrinsic atomic orbitals) and frontier levels are ωB97M-V's in SMD. Atoms are numbered by their lines in that point's own structure, and angles are in degrees.", "free_energies": "A free energy adds to each method's energy the zero-point and thermal terms of a rigid rotor and harmonic oscillator, with Grimme's free-rotor entropy for soft modes, at 1 mol/L. Each state is the lowest arrangement that was found for it, with no symmetry number or entropy of conformers, so values are for one bond. Changes of conformer and of hydrogen bonds, the moves of protons away from an intermediate's centre or within the reactants' and products' complexes, and a metal's uptake of water are all taken to be fast.", "barriers_and_rates": "The barrier is the largest rise in free energy along the path, from the separate reactants, their complex, or any intermediate that is reached before that rise's top. B3LYP-D4, with estimated thermal terms, judges which minima off the path are so reached. But where such a minimum seemed deep enough to raise the barrier, and its way in lay within about 30 kJ/mol of that top, ωB97M-V at 25 °C settles it for all methods. Every method's barrier is along the path that is lowest by ωB97M-V, which needn't be its own lowest. Rates are Eyring's, with no tunnelling or recrossing. The continuum is that of pure water at 25 °C at every temperature, which is a rough stand-in for a hot or concentrated bath, and its own entropy is counted in the energy. Bringing molecules together costs a gas's entropy here, so a barrier from the separate reactants probably grows too fast with temperature, by roughly 15 kJ/mol in 100 K, and these rates give no reliable activation energy."}, "known_errors": "These calculations missed their check against measurements, in every method. On 31 measured rates of molecules in water, ωB97M-V's barriers are 13 kJ/mol (17%) off on average, which is over a hundredfold in rate. It orders 49 of 53 clearly different pairs of molecules' rates rightly, but its differences are about as far off as the measured ones are large. Against 19 etch rates of Si, Ge and their compounds, each taken as one site's barrier, it's 27 kJ/mol (30%) off, and orders only 16 of 21 clear pairs rightly, so it doesn't predict selectivities. Its 22 activation energies are 30 kJ/mol (51%) too low on average. No molecule tested an oxidation, fluoride's attack on Si, or any bond of Si or Ge but Si–O, and nothing tested HfO₂, ZrO₂, a low-k film or any III–V compound but AlN. For Si–Si and Si–H bonds, ωB97M-V's barriers are 4 kJ/mol (5%) off on average against five etch rates of silicon, in baths with no oxidant. The products' complex is the lowest oxidised form that was found, which may lie further steps beyond the last saddle. The search sought only the transfer of the oxidant's O, and not of its Cl, which may be much faster. In our own tests, three new searches in place of the one, with an earlier and less thorough way of following them up, moved 102 barriers by 4 kJ/mol (6%) on average, 13 of them by over 10, and by at most 26. Converging and vibrating the structures again in a triple-zeta basis on every atom moved 21 smaller cases' barriers by 1.2 kJ/mol (1.4%) on average, and by at most 4. The forces leave out the grid's response. Adding it, on a finer grid, moved 34 structures' free energies by 0.3 kJ/mol on average (0.4% of a typical barrier), and by at most 3.", "separate_reactants": {"about": "The zero of every level is the cluster alone at 1 mol/L, and the etchant together with its waters at 1 mol/L, each in the continuum.", "cluster": {"centre": "Si2", "centre's_charge": 0.78, "centre's_neighbours": [{"atoms": "Si2–Si10", "group": "SiH(Si)(Si), which leaves", "length_ang": 2.346, "bond_order": 0.96, "charge": -0.01}, {"atoms": "Si2–F1", "group": "F", "length_ang": 1.648, "bond_order": 0.6, "charge": -0.59, "hydrogen_bonds_accepted": 0, "angle_from_the_leaving_atom": 109}, {"atoms": "Si2–Si3", "group": "SiH(Si)(Si)", "length_ang": 2.346, "bond_order": 0.96, "charge": -0.01, "angle_from_the_leaving_atom": 111}, {"atoms": "Si2–H12", "group": "H", "length_ang": 1.487, "bond_order": 0.92, "charge": -0.13, "angle_from_the_leaving_atom": 111}], "highest_filled_eV": -9.369, "lowest_empty_eV": 0.244}, "etchant_with_its_waters": {"molecules": "OCl⁻ + 3 H₂O", "highest_filled_eV": -9.177, "imaginary_modes_counted_as_real_per_cm": ["35i"]}}, "mechanism": "oxidation in several steps", "lowest_path_found": [{"point": "the reactants' complex", "molecules": "Si₁₀H₁₅F + OCl⁻ + 3 H₂O", "free_energy_at_25_C_kJ_per_mol": {"ωB97M-V": 27.0, "PBE0-D3(BJ)": 36.5, "r²SCAN-D4": 30.4, "LC-ωPBE-D3(BJ)": 31.6, "ωB97M-V in C-PCM": 27.1}, "energy_without_thermal_terms_by_ωB97M-V_kJ_per_mol": -43.1, "centre": "Si2", "centre's_charge": 0.77, "centre's_neighbours": [{"atoms": "Si2–Si10", "group": "SiH(Si)(Si), which leaves", "length_ang": 2.342, "bond_order": 0.96, "charge": -0.0}, {"atoms": "Si2–F1", "group": "F", "length_ang": 1.66, "bond_order": 0.58, "charge": -0.6, "hydrogen_bonds_accepted": 0, "angle_from_the_leaving_atom": 105}, {"atoms": "Si2–Si3", "group": "SiH(Si)(Si)", "length_ang": 2.343, "bond_order": 0.96, "charge": -0.0, "angle_from_the_leaving_atom": 112}, {"atoms": "Si2–H17", "group": "H", "length_ang": 1.48, "bond_order": 0.92, "charge": -0.13, "angle_from_the_leaving_atom": 115}]}, {"point": "saddle 1", "what": "Between the two ends of its descents, Si2–O12 forms.", "unstable_mode_per_cm": "40i", "that_mode_mostly_changes": ["Si2–O12"], "free_energy_at_25_C_kJ_per_mol": {"ωB97M-V": 36.7, "PBE0-D3(BJ)": 44.9, "r²SCAN-D4": 39.9, "LC-ωPBE-D3(BJ)": 41.8, "ωB97M-V in C-PCM": 36.6}, "energy_without_thermal_terms_by_ωB97M-V_kJ_per_mol": -37.5, "centre": "Si2", "centre's_charge": 0.76, "centre's_neighbours": [{"atoms": "Si2–Si10", "group": "SiH(Si)(Si), which leaves", "length_ang": 2.342, "bond_order": 0.96, "charge": 0.01}, {"atoms": "Si2–F1", "group": "F", "length_ang": 1.677, "bond_order": 0.55, "charge": -0.62, "hydrogen_bonds_accepted": 0, "angle_from_the_leaving_atom": 102}, {"atoms": "Si2–Si3", "group": "SiH(Si)(Si)", "length_ang": 2.343, "bond_order": 0.96, "charge": 0.01, "angle_from_the_leaving_atom": 113}, {"atoms": "Si2–O12", "group": "O(Cl)", "length_ang": 2.677, "bond_order": 0.1, "charge": -0.75, "hydrogen_bonds_accepted": 2, "angle_from_the_leaving_atom": 88}, {"atoms": "Si2–H17", "group": "H", "length_ang": 1.476, "bond_order": 0.92, "charge": -0.12, "angle_from_the_leaving_atom": 118}]}, {"point": "intermediate 1", "what": "an adduct", "molecules": "Si₁₀H₁₅OClF⁻ + 3 H₂O", "free_energy_at_25_C_kJ_per_mol": {"ωB97M-V": -10.3, "PBE0-D3(BJ)": 2.8, "r²SCAN-D4": -4.9, "LC-ωPBE-D3(BJ)": -1.9, "ωB97M-V in C-PCM": -12.6}, "energy_without_thermal_terms_by_ωB97M-V_kJ_per_mol": -83.3, "centre": "Si2", "centre's_charge": 0.78, "centre's_neighbours": [{"atoms": "Si2–Si10", "group": "SiH(Si)(Si), which leaves", "length_ang": 2.373, "bond_order": 0.9, "charge": -0.01}, {"atoms": "Si2–F1", "group": "F", "length_ang": 1.792, "bond_order": 0.4, "charge": -0.64, "hydrogen_bonds_accepted": 1, "angle_from_the_leaving_atom": 91}, {"atoms": "Si2–Si3", "group": "SiH(Si)(Si)", "length_ang": 2.356, "bond_order": 0.94, "charge": 0.01, "angle_from_the_leaving_atom": 112}, {"atoms": "Si2–O12", "group": "O(Cl)", "length_ang": 1.894, "bond_order": 0.44, "charge": -0.71, "hydrogen_bonds_accepted": 1, "angle_from_the_leaving_atom": 84}, {"atoms": "Si2–H17", "group": "H", "length_ang": 1.487, "bond_order": 0.9, "charge": -0.16, "angle_from_the_leaving_atom": 128}]}, {"point": "saddle 2", "what": "Between the two ends of its descents, Si10–O12 forms, Si2–Si10 breaks and O12–Cl13 breaks.", "unstable_mode_per_cm": "353i", "that_mode_mostly_changes": ["O12–Cl13", "Si10–O12"], "free_energy_at_25_C_kJ_per_mol": {"ωB97M-V": 21.3, "PBE0-D3(BJ)": 20.2, "r²SCAN-D4": -5.5, "LC-ωPBE-D3(BJ)": 46.5, "ωB97M-V in C-PCM": 18.2}, "energy_without_thermal_terms_by_ωB97M-V_kJ_per_mol": -50.0, "centre": "Si2", "centre's_charge": 0.89, "centre's_neighbours": [{"atoms": "Si2–Si10", "group": "SiH(Si)(Si), which leaves", "length_ang": 2.451, "bond_order": 0.72, "charge": 0.03}, {"atoms": "Si2–F1", "group": "F", "length_ang": 1.758, "bond_order": 0.43, "charge": -0.63, "hydrogen_bonds_accepted": 1, "angle_from_the_leaving_atom": 89}, {"atoms": "Si2–Si3", "group": "SiH(Si)(Si)", "length_ang": 2.354, "bond_order": 0.93, "charge": -0.01, "angle_from_the_leaving_atom": 109}, {"atoms": "Si2–O12", "group": "O(Cl)", "length_ang": 1.777, "bond_order": 0.55, "charge": -0.68, "hydrogen_bonds_accepted": 1, "angle_from_the_leaving_atom": 72}, {"atoms": "Si2–H17", "group": "H", "length_ang": 1.489, "bond_order": 0.88, "charge": -0.17, "angle_from_the_leaving_atom": 135}], "other_changing_bonds": [{"atoms": "Si10–O12", "length_ang": 2.531, "bond_order": 0.14}, {"atoms": "O12–Cl13", "length_ang": 1.898, "bond_order": 0.78}]}, {"point": "the products' complex", "molecules": "Si₁₀H₁₅OF + Cl⁻ + 3 H₂O", "free_energy_at_25_C_kJ_per_mol": {"ωB97M-V": -464.5, "PBE0-D3(BJ)": -431.6, "r²SCAN-D4": -445.4, "LC-ωPBE-D3(BJ)": -450.3, "ωB97M-V in C-PCM": -468.4}, "energy_without_thermal_terms_by_ωB97M-V_kJ_per_mol": -538.4, "centre": "Si2", "centre's_charge": 1.28, "centre's_neighbours": [{"atoms": "Si2–Si10", "group": "SiH(O)(Si)(Si), which leaves", "length_ang": 3.182, "bond_order": 0, "charge": 0.7}, {"atoms": "Si2–F1", "group": "F", "length_ang": 1.649, "bond_order": 0.57, "charge": -0.61, "hydrogen_bonds_accepted": 0}, {"atoms": "Si2–Si3", "group": "SiH(Si)(Si)", "length_ang": 2.343, "bond_order": 0.92, "charge": -0.04}, {"atoms": "Si2–O12", "group": "O(Si)", "length_ang": 1.628, "bond_order": 0.75, "charge": -0.99, "hydrogen_bonds_accepted": 0}, {"atoms": "Si2–H17", "group": "H", "length_ang": 1.473, "bond_order": 0.88, "charge": -0.17}]}], "barrier": {"at_25_C_kJ_per_mol": {"ωB97M-V": 36.7, "PBE0-D3(BJ)": 44.9, "r²SCAN-D4": 39.9, "LC-ωPBE-D3(BJ)": 48.4, "ωB97M-V in C-PCM": 36.6}, "range_over_the_methods_kJ_per_mol": 11.8, "that_range_as_percent_of_ωB97M-V's_barrier": 32, "by_ωB97M-V_it_runs": "from the separate reactants to saddle 1", "its_parts_by_ωB97M-V_kJ_per_mol": {"energy_in_a_vacuum": -99.6, "the_continuum": 62.1, "zero_point_energy": 11.7, "thermal_enthalpy": -3.2, "minus_T_times_entropy": 65.8}, "the_same_rise_by_the_structures'_B3LYP-D4_kJ_per_mol": 45.2}, "rates": [{"celsius": 25, "barrier_by_ωB97M-V_kJ_per_mol": 36.7, "log10_of_the_rate_per_second_with_1_mol_per_L_of_etchant": {"ωB97M-V": 6.4, "PBE0-D3(BJ)": 4.9, "r²SCAN-D4": 5.8, "LC-ωPBE-D3(BJ)": 4.3, "ωB97M-V in C-PCM": 6.4}, "log10_of_the_dilute_rate_constant_from_the_separate_reactants_by_ωB97M-V_L_per_mol_s": 6.4}, {"celsius": 80, "barrier_by_ωB97M-V_kJ_per_mol": 48.3, "log10_of_the_rate_per_second_with_1_mol_per_L_of_etchant": {"ωB97M-V": 5.7, "PBE0-D3(BJ)": 4.5, "r²SCAN-D4": 5.2, "LC-ωPBE-D3(BJ)": 4.3, "ωB97M-V in C-PCM": 5.7}}], "another_path": {"mechanism": "oxidation in one step", "points": ["the reactants' complex", {"point": "saddle 3", "what": "Between the two ends of its descents, Si2–O12 forms, Si10–O12 forms, Si2–Si10 breaks and O12–Cl13 breaks.", "unstable_mode_per_cm": "96i", "that_mode_mostly_changes": ["Si2–O12"], "free_energy_at_25_C_kJ_per_mol": {"ωB97M-V": 36.8, "PBE0-D3(BJ)": 49.3, "r²SCAN-D4": 40.1, "LC-ωPBE-D3(BJ)": 46.2, "ωB97M-V in C-PCM": 36.2}, "energy_without_thermal_terms_by_ωB97M-V_kJ_per_mol": -37.1, "centre": "Si2", "centre's_charge": 0.79, "centre's_neighbours": [{"atoms": "Si2–Si10", "group": "SiH(Si)(Si), which leaves", "length_ang": 2.342, "bond_order": 0.95, "charge": -0.01}, {"atoms": "Si2–F1", "group": "F", "length_ang": 1.647, "bond_order": 0.6, "charge": -0.59, "hydrogen_bonds_accepted": 0, "angle_from_the_leaving_atom": 118}, {"atoms": "Si2–Si3", "group": "SiH(Si)(Si)", "length_ang": 2.341, "bond_order": 0.95, "charge": 0.02, "angle_from_the_leaving_atom": 113}, {"atoms": "Si2–O12", "group": "O(Cl)", "length_ang": 2.461, "bond_order": 0.15, "charge": -0.74, "hydrogen_bonds_accepted": 2, "angle_from_the_leaving_atom": 86}, {"atoms": "Si2–H17", "group": "H", "length_ang": 1.512, "bond_order": 0.85, "charge": -0.21, "angle_from_the_leaving_atom": 100}], "other_changing_bonds": [{"atoms": "Si10–O12", "length_ang": 3.264, "bond_order": 0}]}, "the products' complex"], "barrier_at_25_C_kJ_per_mol": {"ωB97M-V": 36.8, "PBE0-D3(BJ)": 49.3, "r²SCAN-D4": 40.1, "LC-ωPBE-D3(BJ)": 46.2, "ωB97M-V in C-PCM": 36.2}}, "other_minima": [{"point": "intermediate 2", "what": "an adduct", "molecules": "Si₁₀H₁₇OF + OCl⁻ + 2 H₂O", "free_energy_at_25_C_kJ_per_mol": {"ωB97M-V": 32.8, "PBE0-D3(BJ)": 40.0, "r²SCAN-D4": 36.1, "LC-ωPBE-D3(BJ)": 36.9, "ωB97M-V in C-PCM": 26.9}, "energy_without_thermal_terms_by_ωB97M-V_kJ_per_mol": -41.6, "centre": "Si2", "centre's_charge": 0.78, "centre's_neighbours": [{"atoms": "Si2–Si10", "group": "SiH(Si)(Si), which leaves", "length_ang": 2.352, "bond_order": 0.95, "charge": 0.01}, {"atoms": "Si2–F1", "group": "F", "length_ang": 1.738, "bond_order": 0.45, "charge": -0.66, "hydrogen_bonds_accepted": 0, "angle_from_the_leaving_atom": 95}, {"atoms": "Si2–Si3", "group": "SiH(Si)(Si)", "length_ang": 2.354, "bond_order": 0.94, "charge": 0.01, "angle_from_the_leaving_atom": 112}, {"atoms": "Si2–O15", "group": "OH₂", "length_ang": 2.094, "bond_order": 0.31, "charge": -0.75, "hydrogen_bonds_accepted": 0, "angle_from_the_leaving_atom": 87}, {"atoms": "Si2–H17", "group": "H", "length_ang": 1.481, "bond_order": 0.91, "charge": -0.15, "angle_from_the_leaving_atom": 124}], "imaginary_modes_counted_as_real_per_cm": ["12i"]}], "net_reaction": {"about": "That bond's reaction with the neutral reagent, between separate molecules in the continuum with no explicit water, each at 1 mol/L but for water, which is pure. The path's own products may differ from these, as by taking up water. Against eight measured equilibria, ωB97M-V's net reactions are 28 kJ/mol (109%) too favourable for the four in which HF replaces a borate's OH, and 6 (47%) off on average for the rest.", "smiles": "F[SiH]1[SiH]2[SiH2][SiH]3[SiH2][SiH]([SiH2]2)[SiH2][SiH]1[SiH2]3 + OCl >> Cl + F[SiH]1O[SiH]2[SiH2][SiH]3[SiH2][SiH]([SiH2]2)[SiH2][SiH]1[SiH2]3", "free_energy_at_25_C_kJ_per_mol": {"ωB97M-V": -415.4, "PBE0-D3(BJ)": -390.7, "r²SCAN-D4": -408.0, "LC-ωPBE-D3(BJ)": -408.0, "CCSD(T)": -415.4, "ωB97M-V in C-PCM": -420.4}, "energy_without_thermal_terms_by_ωB97M-V_kJ_per_mol": -420.1}, "other_saddles_or_held_points": {"about": "These are the structures' own B3LYP-D4 energies, with no thermal terms, above the reactants' complex. None is on the paths above.", "list": [{"between": ["intermediate 2", "an adduct"], "is_a_saddle": true, "energy_kJ_per_mol": 7.2, "changing_bonds_ang": ["O–H 1.24", "O–H 1.18"]}, {"between": ["the reactants' complex", "intermediate 2"], "is_a_saddle": false, "energy_kJ_per_mol": 9.3, "changing_bonds_ang": ["Si–O 3.37"]}, {"between": ["the reactants' complex", "an adduct"], "is_a_saddle": true, "energy_kJ_per_mol": 10.6, "changing_bonds_ang": ["Si–O 2.03", "O–H 1.20", "O–H 1.22"]}, {"between": ["the products' complex", "an intermediate with the bond whole"], "is_a_saddle": true, "energy_kJ_per_mol": 13.4, "changing_bonds_ang": ["Si–Si 2.39", "Si–O 2.74", "O–Cl 1.89"]}, {"between": ["the reactants' complex", "an intermediate with the bond whole"], "is_a_saddle": true, "energy_kJ_per_mol": 21.5, "changing_bonds_ang": ["Si–O 2.24"]}]}, "starts_in_the_search": 9556, "series": ["A bond on an edge of a ten-atom cage cut from silicon and capped with H, as on a (100) face, in which what changes is the centre's groups", "SiHF–Si on an edge of a ten-atom cage cut from silicon and capped with H, as on a (100) face with each etchant"], "structures_ang": {"the separate cluster": ["F -0.754 -3.280 1.879", "Si 0.058 -1.846 1.924", "Si 1.551 -1.776 0.116", "Si 2.694 0.276 0.204", "Si 1.166 2.051 0.071", "Si -0.038 1.891 -1.937", "Si -1.201 -0.147 -2.011", "Si 0.331 -1.922 -1.885", "Si -2.692 -0.261 -0.201", "Si -1.504 -0.098 1.818", "Si -0.322 1.932 1.881", "H 0.779 -1.851 3.225", "H 2.516 -2.908 0.225", "H 3.473 0.363 1.470", "H 3.652 0.344 -0.934", "H 1.904 3.347 0.119", "H -1.000 3.023 -2.037", "H 0.899 1.978 -3.092", "H -1.965 -0.242 -3.289", "H -0.391 -3.223 -1.938", "H 1.267 -1.865 -3.041", "H -3.677 0.852 -0.287", "H -3.442 -1.546 -0.240", "H -2.432 -0.191 2.981", "H -1.295 3.058 1.814", "H 0.423 2.041 3.166"], "the reactants' complex": ["F -1.496 0.377 -2.942", "Si -0.367 0.053 -1.769", "Si -1.318 -1.634 -0.449", "Si -0.139 -1.995 1.540", "Si 0.201 0.041 2.645", "Si -1.950 0.764 3.269", "Si -3.276 1.119 1.361", "Si -3.463 -0.879 0.141", "Si -2.283 2.753 -0.004", "Si -0.116 2.063 -0.594", "Si 1.097 1.804 1.389", "O 2.209 -0.730 -0.281", "Cl 3.384 -1.068 0.901", "O 3.764 -1.375 -3.629", "O 2.293 -2.899 -1.773", "O 3.533 0.851 -1.918", "H 0.823 -0.365 -2.543", "H -1.426 -2.892 -1.244", "H 1.078 -2.818 1.352", "H -1.056 -2.782 2.421", "H 1.004 -0.170 3.885", "H -2.610 -0.252 4.136", "H -1.868 2.033 4.046", "H -4.636 1.577 1.772", "H -4.152 -1.910 0.967", "H -4.291 -0.646 -1.076", "H -2.220 4.049 0.727", "H -3.118 2.960 -1.221", "H 0.516 3.086 -1.479", "H 2.559 1.734 1.169", "H 0.843 3.040 2.190", "H 3.246 -1.994 -3.066", "H 3.729 -0.534 -3.119", "H 1.399 -3.098 -2.086", "H 2.197 -2.086 -1.183", "H 2.984 0.300 -1.274", "H 2.928 1.522 -2.265"], "saddle 1": ["F -1.483 0.370 -2.624", "Si -0.218 -0.004 -1.589", "Si -1.168 -1.690 -0.270", "Si -0.187 -1.977 1.835", "Si 0.046 0.100 2.900", "Si -2.150 0.839 3.302", "Si -3.282 1.122 1.261", "Si -3.361 -0.942 0.136", "Si -2.154 2.738 -0.021", "Si 0.047 2.011 -0.425", "Si 1.062 1.822 1.674", "O 2.173 -0.747 -0.642", "Cl 3.196 -1.030 0.690", "O 3.701 -1.332 -3.966", "O 2.327 -2.941 -2.088", "O 3.549 0.870 -2.199", "H 0.821 -0.386 -2.566", "H -1.204 -2.982 -1.016", "H 1.067 -2.765 1.780", "H -1.160 -2.756 2.658", "H 0.748 -0.076 4.205", "H -2.882 -0.150 4.143", "H -2.130 2.133 4.041", "H -4.674 1.590 1.532", "H -4.092 -1.924 0.986", "H -4.123 -0.794 -1.136", "H -2.142 4.024 0.732", "H -2.886 2.971 -1.296", "H 0.763 3.012 -1.270", "H 2.537 1.706 1.589", "H 0.762 3.086 2.411", "H 3.216 -1.971 -3.397", "H 3.686 -0.504 -3.438", "H 1.425 -3.170 -2.357", "H 2.226 -2.123 -1.507", "H 2.999 0.298 -1.577", "H 2.947 1.570 -2.494"], "intermediate 1": ["F -1.151 0.566 -2.138", "Si 0.417 0.793 -1.300", "Si 1.154 -1.391 -1.792", "Si -0.729 -2.785 -1.911", "Si -1.927 -2.690 0.107", "Si -0.531 -3.480 1.820", "Si 1.372 -2.114 1.986", "Si 2.513 -2.211 -0.063", "Si 0.665 0.059 2.521", "Si -0.689 0.889 0.797", "Si -2.575 -0.503 0.665", "O 1.945 1.253 -0.281", "Cl 3.409 1.444 -1.171", "O 1.547 3.817 0.616", "O -0.635 4.705 -0.834", "O -2.566 2.966 -1.898", "H 0.722 1.911 -2.230", "H 1.897 -1.488 -3.086", "H -0.326 -4.205 -2.134", "H -1.613 -2.403 -3.048", "H -3.135 -3.565 0.019", "H -1.269 -3.486 3.116", "H -0.121 -4.885 1.536", "H 2.253 -2.641 3.073", "H 2.857 -3.641 -0.320", "H 3.799 -1.469 0.035", "H -0.110 -0.021 3.795", "H 1.836 0.940 2.784", "H -1.138 2.267 1.151", "H -3.266 -0.561 1.987", "H -3.566 0.012 -0.319", "H 0.137 4.367 -0.317", "H 1.350 3.791 1.564", "H 1.716 2.876 0.364", "H -0.244 5.237 -1.543", "H -1.863 3.542 -1.521", "H -2.133 2.102 -2.032"], "saddle 2": ["F -1.512 -1.557 -1.103", "Si -0.968 -1.201 0.531", "Si -2.324 0.693 0.869", "Si -2.789 1.642 -1.225", "Si -0.782 2.239 -2.286", "Si 0.283 3.867 -0.971", "Si 0.787 2.973 1.141", "Si -1.227 2.321 2.155", "Si 2.269 1.180 0.828", "Si 1.188 -0.492 -0.397", "Si 0.684 0.418 -2.509", "O 0.198 -1.053 1.864", "Cl -0.439 -1.331 3.631", "O -0.116 -3.712 -2.258", "O 0.981 -4.859 0.037", "O 1.974 -3.204 2.005", "H -1.535 -2.493 1.008", "H -3.618 0.346 1.531", "H -3.556 0.693 -2.080", "H -3.621 2.873 -1.082", "H -1.072 2.812 -3.635", "H 1.533 4.325 -1.642", "H -0.605 5.056 -0.821", "H 1.440 4.029 1.972", "H -0.973 1.849 3.542", "H -2.090 3.534 2.258", "H 2.764 0.670 2.136", "H 3.453 1.703 0.083", "H 2.103 -1.654 -0.586", "H 0.118 -0.602 -3.431", "H 1.941 0.927 -3.135", "H -0.649 -2.956 -1.950", "H 0.267 -4.090 -1.434", "H 1.336 -4.259 0.739", "H 0.313 -5.397 0.486", "H 1.394 -2.409 1.982", "H 2.851 -2.880 1.748"], "the products' complex": ["F -3.157 -2.308 -1.562", "Si -2.611 -1.043 -0.655", "Si -1.521 -2.139 1.106", "Si -0.280 -3.888 0.134", "Si 1.600 -3.095 -1.031", "Si 2.948 -1.833 0.422", "Si 1.716 -0.012 1.252", "Si -0.042 -0.955 2.479", "Si 1.193 1.316 -0.607", "Si -0.119 0.195 -2.197", "Si 1.025 -1.749 -2.868", "O -1.628 -0.240 -1.674", "Cl -2.004 1.547 1.108", "O -0.109 3.513 2.616", "O -0.549 5.469 0.601", "O -2.052 3.750 -1.095", "H -3.848 -0.287 -0.396", "H -2.594 -2.761 1.940", "H 0.204 -4.796 1.212", "H -1.134 -4.695 -0.782", "H 2.373 -4.271 -1.531", "H 3.414 -2.696 1.544", "H 4.153 -1.356 -0.313", "H 2.586 0.772 2.178", "H 0.610 -2.009 3.319", "H -0.704 -0.018 3.417", "H 2.493 1.493 -1.329", "H 0.708 2.671 -0.258", "H -0.325 1.089 -3.370", "H 0.191 -2.522 -3.832", "H 2.279 -1.346 -3.566", "H -0.662 2.823 2.175", "H 0.796 3.170 2.571", "H -1.060 4.927 -0.039", "H -0.343 4.839 1.326", "H -2.047 2.992 -0.460", "H -1.500 3.456 -1.835"], "saddle 3": ["F -2.682 1.336 1.956", "Si -2.079 0.801 0.520", "Si -2.200 -1.435 -0.162", "Si -0.188 -2.612 0.043", "Si 1.569 -1.409 -0.946", "Si 1.076 -1.259 -3.240", "Si -0.942 -0.097 -3.550", "Si -2.659 -1.280 -2.466", "Si -0.702 2.061 -2.651", "Si -0.210 1.909 -0.356", "Si 1.837 0.794 -0.188", "O -0.506 -0.161 2.150", "Cl -1.389 -1.069 3.296", "O 0.294 1.935 3.569", "O 1.959 -1.280 2.954", "O 2.844 1.156 4.139", "H -3.160 1.414 -0.341", "H -3.327 -2.167 0.485", "H 0.121 -3.021 1.434", "H -0.309 -3.871 -0.754", "H 2.848 -2.163 -0.783", "H 0.960 -2.623 -3.830", "H 2.174 -0.552 -3.957", "H -1.239 0.002 -5.010", "H -3.965 -0.602 -2.705", "H -2.746 -2.639 -3.074", "H -1.947 2.848 -2.872", "H 0.404 2.757 -3.370", "H -0.115 3.286 0.215", "H 2.801 1.463 -1.112", "H 2.415 0.874 1.175", "H 0.207 2.725 3.016", "H -0.038 1.173 3.004", "H 1.117 -0.921 2.590", "H 2.375 -0.498 3.373", "H 3.450 1.597 3.525", "H 1.950 1.528 3.925"], "intermediate 2": ["F 1.607 1.338 -2.383", "Si 1.106 0.002 -1.390", "Si -1.197 0.334 -1.750", "Si -2.465 -0.419 0.073", "Si -1.701 0.601 2.044", "Si -2.023 2.916 1.819", "Si -0.776 3.722 0.000", "Si -1.544 2.647 -1.942", "Si 1.494 3.286 0.423", "Si 1.846 0.973 0.621", "Si 0.582 0.235 2.453", "O 2.458 -3.041 0.781", "Cl 3.947 -2.637 0.061", "O 1.457 -5.169 -0.426", "O 0.576 -1.676 -0.254", "O -0.478 -3.724 -1.683", "H 1.897 -0.973 -2.175", "H -1.671 -0.337 -2.999", "H -2.439 -1.902 0.197", "H -3.893 -0.025 -0.110", "H -2.503 0.113 3.206", "H -1.600 3.611 3.069", "H -3.470 3.212 1.612", "H -0.990 5.195 -0.124", "H -0.854 3.198 -3.142", "H -2.997 2.951 -2.094", "H 2.336 3.870 -0.658", "H 1.864 3.984 1.689", "H 3.297 0.728 0.873", "H 0.950 1.027 3.664", "H 0.837 -1.193 2.778", "H 2.130 -5.549 -1.010", "H 1.903 -4.388 0.030", "H 0.115 -2.369 -0.793", "H 1.371 -2.180 0.171", "H -1.344 -4.003 -1.347", "H 0.175 -4.355 -1.282"]}, "run_times": ["search by a learned potential (OrbMol-v2) plus a model of solvation (37 atoms): 1,140 s on 32 vCPUs (Intel Xeon).", "convergence of saddles, with the descents to their ends, by B3LYP-D4 in C-PCM water, in PySCF, 8 runs (37 atoms): 1,333 to 3,503 s each on 32 vCPUs (AMD EPYC, Intel Xeon).", "relaxation of the lowest candidates by B3LYP-D4 in C-PCM water, in PySCF, 4 runs (37 atoms): 1,472 to 2,204 s each on 32 vCPUs (AMD EPYC, Intel Xeon).", "vibrations by B3LYP-D4 in C-PCM water, in PySCF, 16 runs (26 to 37 atoms): 704 to 3,280 s each on 32 vCPUs (AMD EPYC, Intel Xeon).", "def2-TZVPD single points in PySCF, in four functionals in SMD water, and in ωB97M-V also in C-PCM and a vacuum, 9 runs (37 atoms): 803 to 1,595 s each on 16 vCPUs (AMD EPYC, Intel Xeon).", "search by a learned potential (OrbMol-v2) plus a model of solvation, 3 runs (11 to 27 atoms): 46 to 372 s each on 16 vCPUs (AMD EPYC).", "relaxation of the lowest candidates by B3LYP-D4 in C-PCM water, in PySCF, 2 runs (26 to 27 atoms): 101 to 117 s each on 16 vCPUs (AMD EPYC, Intel Xeon).", "relaxation of the lowest candidates by B3LYP-D4 in C-PCM water, in PySCF, 3 runs (2 to 11 atoms): 16 to 142 s each on 4 vCPUs (AMD EPYC, Intel Xeon).", "vibrations by B3LYP-D4 in C-PCM water, in PySCF, 3 runs (2 to 11 atoms): 7 to 135 s each on 4 vCPUs (AMD EPYC).", "search by a learned potential (OrbMol-v2) plus a model of solvation, 2 runs (2 to 3 atoms): 9 to 51 s each on 4 vCPUs (AMD EPYC).", "def2-TZVPD single points in PySCF, in four functionals in SMD water, and in ωB97M-V also in C-PCM and a vacuum, 2 runs (26 to 27 atoms): 558 to 660 s each on 8 vCPUs (AMD EPYC, Intel Xeon).", "def2-TZVPD single points in PySCF, in four functionals in SMD water, and in ωB97M-V also in C-PCM and a vacuum, 3 runs (2 to 11 atoms): 9 to 129 s each on 4 vCPUs (AMD EPYC)."]}